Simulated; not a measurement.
{"formula": "CuNiFe4O8", "space_group": "C2/m", "property": "a calculation that gave no result", "of": {"calculation": "magnetocrystalline anisotropy", "settings": {"functional": "r2SCAN", "self-consistent": false}}, "method": {"name": "magnetocrystalline anisotropy, for the crystal as relaxed in r²SCAN+U (U = 3 eV on Cu, 2.4 eV on Ni and 2.5 eV on Fe)", "program": "dft"}, "notes": ["The remaining notes are on the crystal's structure and ground state.", "In our tests on ten oxides and oxychlorides of divalent Cu, the gap in r²SCAN with a U missed measured ones by 0.4 eV on average, and was from 1.0 too narrow to 0.4 too wide.", "r²SCAN+U can choose the wrong magnetic order, or give one to a crystal that really has none.", "Where Cu is beyond divalent, the gap and the moments can be false: r²SCAN with a U gave both to LaCuO₃, whose films are paramagnetic metals (Wang et al., arXiv:2504.07369, 2025)."], "structure": {"cell": {"a": 10.39, "b": 5.876, "c": 5.844, "beta": 124.63}, "sites": [["Cu", "2a", 0, 0, 0], ["Ni", "2c", 0, 0, 0.5], ["Fe", "4e", 0.25, 0.25, 0], ["Fe", "4i", 0.384, 0, 0.6384], ["O", "4i", 0.2455, 0, 0.755], ["O", "4i", 0.2685, 0, 0.2495], ["O", "8j", 0.0121, 0.2363, 0.7708]], "relaxed_in": "r²SCAN+U (U = 3 eV on Cu, 2.4 eV on Ni and 2.5 eV on Fe)", "starting_structure": "a calculated one from the Materials Project"}, "ground_state": {"method": "r²SCAN+U", "program": "dft", "energy_above_hull_meV_per_atom": 15, "magnetic_order": "ferrimagnetic"}, "notes_on_the_results": {"notes": ["The anisotropy is not settled, since the spins' response to spin–orbit coupling comes out unstable. An unstable response may be the method's fault, or the calculated collinear order may be no minimum."]}, "run_times": {"this_calculation": ["r²SCAN single point with force-theorem magnetic anisotropy, stopped by an error, 3 runs (14 atoms, 4×4×4 k-mesh, spin-polarised): 26 to 50 s each on 16 vCPUs (AMD EPYC), summing to 1.8 min."]}}